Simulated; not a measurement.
{"formula": "Ca2Ti3O8", "space_group": "P6_3mc", "property": "effective masses", "method": {"name": "r²SCAN without spin–orbit coupling or phonons, as the bare bands' conductivity masses, averaged over each edge's carriers at 300 K", "program": "The DFT code and BoltzTraP2 26.3.1", "known_error": "We have no test on bands as narrow as its holes', whose masses depend strongly on the functional, and whose real carriers often hop as small polarons, while in our tests the electrons' masses of 12 semiconductors were 8% off HSE06's."}, "notes": ["A carrier's mass is the harmonic mean over directions.", "The distance to the next band is the least at one k-point, among the states within 0.1 eV of the edge.", "The remaining notes are on the crystal's structure and ground state.", "The gap in r²SCAN is typically 20 to 30% too narrow, by our tests."], "caution": "Some of these results are doubtful; see the notes after them.", "values": {"electron_mass_mₑ": 2.6, "electron_masses_by_direction_mₑ": {"in the ab plane": 1.8, "along c": 27}, "electron_density_of_states_mass_mₑ": 5.3, "effective_density_of_conduction_states_at_300_K_per_cm3": 3.1e+20, "conduction_bottom_at": "Γ", "distance_to_the_next_conduction_band_eV": 0.0, "hole_mass_mₑ": 6.9, "hole_masses_by_direction_mₑ": {"in the ab plane": 5.2, "along c": 20}, "hole_density_of_states_mass_mₑ": 19, "effective_density_of_valence_states_at_300_K_per_cm3": 2.1e+21, "valence_top_at": "H", "distance_to_the_next_valence_band_eV": 0.0}, "structure": {"cell": {"a": 6.039, "c": 10.481}, "sites": [["Ca", "2b", "1/3", "2/3", 0], ["Ca", "2b", "1/3", "2/3", 0.4056], ["Ti", "6c", 0.163, 0.837, 0.6846], ["O", "2a", 0, 0, 0.0859], ["O", "2b", "1/3", "2/3", 0.785], ["O", "6c", 0.1558, 0.8442, 0.2748], ["O", "6c", 0.4772, 0.5228, 0.5804]], "relaxed_in": "r²SCAN", "starting_structure": "a calculated one from the Materials Project"}, "ground_state": {"method": "r²SCAN", "program": "dft", "energy_above_hull_meV_per_atom": 116, "magnetic_order": "none"}, "notes_on_the_results": {"notes": ["Two bands meet at the conduction bottom, to within 5 meV.", "Two bands meet at the valence top, to within 5 meV.", "HSE06 puts the valence top at M, so the holes' masses may differ from these.", "The remaining notes are on the crystal's structure and ground state.", "Another structure of this formula, one from the Materials Project in space group C2/m, lies 107 meV per atom below the crystal."]}, "run_times": {"this_property": ["r²SCAN single point with band energies, 5 runs (26 atoms, 48 k-points): from 12 s (bands at 24 k-points) to 78 s (bands at 320 k-points) on 16 vCPUs (AMD EPYC), summing to 3.3 min.", "r²SCAN single point with band energies (26 atoms, 48 k-points, bands at 1 k-point): 13 s on 4 vCPUs (AMD EPYC).", "BoltzTraP2, band interpolation and Boltzmann transport (26 atoms, 10 bands, 159 irreducible k-points): 5 s on 4 vCPUs (AMD EPYC).", "Together these used 55 vCPU-minutes."]}}